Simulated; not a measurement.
{"formula": "NdMnO3", "space_group": "Pnma", "property": "relaxed structure and formation energy", "method": {"name": "r²SCAN+U (U = 1.7 eV on Mn)", "program": "our DFT code", "known_error": "On oxides and halides with a U in our tests, it missed measured formation enthalpies by 0.03 eV per atom and volumes by 1% on average. Its competing phases and elements may have used any of our builds. Put on one zero, their energies agreed within 0.13 meV per atom in nine of ten, but about one magnetic run in fifty ended in another state."}, "notes": ["A learned potential took the relaxation's first steps, and DFT finished it. No distortion of lower symmetry was looked for, except any that an order of spins or orbitals brings, so the crystal may be unstable against one.", "The hull is built from a list of measured and predicted phases of these elements, in the same method. Most of those were relaxed by a learned potential and then loosely by DFT, which in a few left the potential's cell as it was.", "The energies of the metals with a U, and of O₂, F₂ and Cl₂, each have a shift that is fitted to measured formation enthalpies.", "A label such as O1 counts that element's sites, in the structure's order.", "The formation energy is relative to double hcp Nd, Mn's fitted energy and O₂'s fitted energy.", "Nd is calculated as trivalent, with its 4f electrons held in the core, so their moment and levels are left out. Its PAW file is pslibrary's, regenerated with an added f projector that was set by agreement with VASP.", "Holding 4f in the core leaves false steps in formation energy from one lanthanide to the next. In our tests against measurement, and relative to La₂O₃, the sesquioxides in plain r²SCAN are bound too weakly by 0.4 eV for each Pr, 0.25 for Nd and 0.1 for Sm, and too strongly by up to 0.1 for Tb to Er and 0.2 for Tm. Gd's and Lu's, with 4f in the valence, are 0.15 and 0.2 too weak on that scale. The steps are smaller in alloys. The energy above the hull mostly cancels these steps. A frozen 4f shell overstates the lanthanides' contraction. In our r²SCAN tests against measured cells, insulators' volumes were typically 2% too large with Pr or Nd and 1 to 2% too small with Dy to Tm, against 0.5% too large with Y, La or Lu.", "In our tests on oxides, the gap in r²SCAN with a U missed measured ones by 0.5 eV on average, and was about as often too wide as too narrow.", "r²SCAN+U can choose the wrong magnetic order, or give one to a crystal that really has none."], "caution": "Some of these results are doubtful; see the notes after them.", "structure": {"cell": {"a": 5.852, "b": 7.594, "c": 5.436}, "sites": [["Nd", "4c", 0.071, 0.25, 0.4854], ["Mn", "4a", 0, 0, 0], ["O", "4c", 0.4769, 0.25, 0.5907], ["O", "8d", 0.1838, 0.5456, 0.7145]], "relaxed_in": "r²SCAN+U (U = 1.7 eV on Mn)", "before_relaxation": {"source": "a measured one from the Crystallography Open Database", "space_group": "Pnma", "cell": {"a": 5.849, "b": 7.543, "c": 5.416}, "sites": [["Nd", "4c", 0.0704, 0.25, 0.4866], ["Mn", "4a", 0, 0, 0], ["O", "4c", 0.476, 0.25, 0.589], ["O", "8d", 0.1796, 0.545, 0.7132]]}}, "values": {"formation_energy_eV_per_atom": -2.97, "energy_above_hull_meV_per_atom": 0, "band_gap_eV": 0.18, "gap_is_direct": false, "least_direct_gap_eV": 0.22, "density_g_per_cm3": 6.8, "volume_Å3_per_atom": 12.08, "magnetic_order_without_4f_moments": "ferromagnetic", "kind_of_order_is_decided_in_this_method": true, "net_moment_without_4f_moments_μB_per_formula_unit": 4.0, "dimensions_of_bonding": 3, "is_polar": false, "nearest_neighbours_Å": {"Mn–O": 1.92, "Nd–O": 2.37}, "neighbours": {"Nd": "8 O at 2.37 to 2.65 Å [1 more O at 3.18 Å]", "Mn": "6 O (2 at 1.92, 2 at 1.97 and 2 at 2.21 Å) [MnO₆ octahedron, uneven bonds]", "O1": "2 Mn at 1.97 Å (150° apart) and 2 Nd at 2.37 and 2.44 Å", "O2": "2 Mn at 1.92 and 2.21 Å and 3 Nd (1 at 2.41, 1 at 2.58 and 1 at 2.65 Å)"}, "shortest_distances_of_other_pairs_Å": {"Nd–Mn": 3.15, "Mn–Mn": 3.8, "Nd–Nd": 3.89}, "lowest_mixture_of_other_formulas": [{"formula": "Nd8Mn7O24", "space_group": "P-1", "share_of_atoms": 0.78, "formation_energy_eV_per_atom": -2.955, "structure_is_by_analogy": true}, {"formula": "MnO", "space_group": "Fm-3m", "share_of_atoms": 0.12, "formation_energy_eV_per_atom": -1.97, "structure_is_from": "the Materials Project"}, {"formula": "Nd2O3", "space_group": "Ia-3", "share_of_atoms": 0.1, "formation_energy_eV_per_atom": -3.705, "structure_is_from": "the Materials Project"}], "energy_above_that_mixture_meV_per_atom": -59}, "measured": ["Measured at an unlisted temperature: a = 5.849 Å, b = 7.543 Å and c = 5.416 Å (Mori et al., Materials Letters 54, 238, 2002; COD 1531799). The relaxed volume is 1.1% larger. In the measured cell, the relaxed fractional coordinates put every atom within 0.03 Å of its measured place.", "The measured magnetic order of its Mn atoms is antiferromagnetic, in an A-type pattern, by neutron diffraction, at low temperature (quoted by Mihalik et al., Physical Review B, 2017).", "The measured Néel temperature of its Mn atoms is about 85 K, from thermal expansion, on a single crystal (Berggold et al., arXiv:cond-mat/0703222, 2007).", "A real order can be non-collinear, or repeat over a longer distance than any of the few arrangements that are calculated.", "Measured: volume 11.95 Å³/atom (diffraction)."], "notes_on_the_results": {"notes": ["Through its 8 O, Nd shares faces with 2 Mn, edges with 4 Nd and 4 Mn, and corners with 6 Nd and 2 Mn. Through its 6 O, Mn shares faces with 2 Nd, edges with 4 Nd, and corners with 2 Nd and 6 Mn (Mn–O–Mn 150°).", "Another structure of this formula, one built by analogy in space group C2/c, lies 20 meV per atom above the crystal.", "The gap depends on the magnetic order: on the k-points of the final runs in r²SCAN+U, an order with opposed spins at +5.6 meV per Mn has a gap about 1.1 eV wider than the given order's.", "Occupations of the d shells' natural orbitals, out of 1 for each spin, with U = 1.7 eV on Mn: Mn, majority 1.00 × 2, 0.99, 0.96, 0.51 and minority 0.24, 0.14, 0.09, 0.08, 0.06.", "The electrons with a U may settle in several states, and this is the lowest that a search found in this cell.", "The band gap is indirect, from a point near k = (0, 0, 0.21) to Γ. At their nearest, the two edges' k-points lie 0.25 Å⁻¹ apart. Both edges of the gap belong to the majority spin. The least direct gap within one spin lies at a point near k = (0, 0, 0.13). Here k is in the reciprocal axes of the conventional cell."]}, "run_times": {"relaxation_and_ground_state": ["Our DFT code, r²SCAN+U single point, 8 runs (20 atoms, spin-polarised): from 17 s (36 k-points) to 25 s (24 k-points, light settings) on 4 vCPUs (AMD EPYC), summing to 2.6 min.", "Our DFT code, r²SCAN+U single point, 23 runs (spin-polarised): from 10 s (20 atoms, 72 k-points, light settings) to 70 s (40 atoms, 80 k-points) on 16 vCPUs (AMD EPYC), summing to 11 min.", "Our DFT code, r²SCAN+U search for the lowest filling of the orbitals, 2 runs (20 atoms, spin-polarised, light settings): 21 s (12 k-points) and 26 s (18 k-points) on 4 vCPUs (AMD EPYC).", "Our DFT code, r²SCAN+U relaxation, 4 runs (spin-polarised, 6 steps): from 20 s (20 atoms, 72 k-points) to 2.1 min (40 atoms, 80 k-points) on 16 vCPUs (AMD EPYC), summing to 3.5 min.", "Our DFT code, r²SCAN+U single point with band energies, 3 runs (20 atoms, 160 k-points, spin-polarised): from 12 s (bands at 6 k-points) to 29 s (bands at 116 k-points) on 16 vCPUs (AMD EPYC), summing to 59 s.", "Together these used 4.4 vCPU-hours."]}}